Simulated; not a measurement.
{"material": "Pm-3m BaMoO₃(111) on P-3m1 Sb₂Te(0001)", "family": "joints between two conductors", "design": {"substrate": "Sb2Te", "film": "BaMoO3", "fit": 1}, "method": "One abrupt interface between two stoichiometric slabs in vacuum, at 0 K, with the film strained to the substrate. Indices are on the axes of each space group's standard setting. Each crystal was relaxed beforehand in r²SCAN+rVV10 in VASP. The learned potential PET-MAD ranked its faces and endings, and with D3 chose the arrangement, and but for magnetic metals and some other magnets set the film's thinning and inner displacements and each slab's far face, which DFT holds as they are. r²SCAN+rVV10 in our DFT code (PAW, 480 eV, dipole correction) relaxed up to 6 Å on each side of the interface, and the same atoms of each slab alone, for up to three pairs of endings. The values are those of the pair with the highest work of separation less the cost of its two cuts, which is the potential's less what the bare slabs gain in DFT.", "check_against_measurements": {"summary": "The works were compared with published values for 30 pairs. The 6 pairs of solid elements, whose values rest on estimated surface energies, were 0.27 J/m² off (root mean square), but the 24 of a metal on a carbide, nitride or boride, mostly measured as liquid drops and then raised by 28% (the median by which the solid metals' calculated surface energies exceed their liquids' measured surface tensions), were 1.3 J/m² too high on average, and their differences hardly beat predicting none (1.15 against 1.26 J/m²). The work functions of 41 faces, nearly all of elements, were 0.31 eV off, and 0.11 eV too low on average. Works between other compounds, and the distance, are unchecked. About a fifth of the library was added after this comparison: most of its magnets, ordered alloys and semimetals, every crystal of over 24 atoms, and those with Pr, Nd or a noble gas.", "properties": {"work of separation": {"bar": "missed, with an error in a change of 1.18 J/m², against a bar of 0.45 and 1.44 for predicting no change", "least_change_taken_as_resolved": "1.45 J/m²"}, "contact potential": {"bar": "missed, with an error in a change of 0.41 eV, against a bar of 0.30 and 0.82 for predicting no change", "least_change_taken_as_resolved": "0.45 eV"}}}, "warnings": ["Nothing tests how far the two crystals would react in time, or whether this interface could be grown. Other faces, endings or oxygen contents can give very different values."], "caution": "Some of these results are doubtful; see the notes after them.", "substrate": {"formula": "Sb2Te", "space_group": "P-3m1", "lattice_lengths_A": [4.316, 4.316, 17.768], "face": "(0001)", "cells_in_the_ending": 1, "outer_planes_before_relaxing": "Te, Sb at 1.7 Å", "on_the_relaxed_bare_face": "each element's outermost atom lies at a depth of 0.0 Å for Te and 1.7 Å for Sb", "bare_work_function_eV": 4.4}, "film": {"formula": "BaMoO3", "space_group": "Pm-3m", "lattice_lengths_A": [4.03, 4.03, 4.03], "face": "(111)", "cells_in_the_ending": 1, "outer_planes_before_relaxing": "Mo, BaO₃ at 1.2 Å, Mo at 2.3 Å", "on_the_relaxed_bare_face": "each element's outermost atom lies at a depth of 0.0 Å for Mo, 0.6 Å for O and 0.9 Å for Ba", "note": "The lattice lengths are the unstrained crystal's, and the bare levels the strained film's.", "bare_work_function_eV": 3.99}, "fit": "4 cells of BaMoO₃(111) on 7 of Sb₂Te(0001), with [1-10] along [5-4-10], in 112.9 Å² and 163 atoms; the film is strained by +0.2% and +0.2% in the plane and +0.0% along its normal", "values": {"work_of_separation_J_per_m2": 1.32, "shortest_distance_across_A": 2.57, "contact_potential_eV": -0.42}, "standard_errors": {"work_of_separation_J_per_m2": 0.01, "contact_potential_eV": 0.07, "shortest_distance_across_A": 0.01}, "definitions": {"work_of_separation_J_per_m2": "The energy to part the interface into two relaxed slabs, with the film still strained.", "shortest_distance_across_A": "The shortest distance between an atom of the substrate and one of the film.", "contact_potential_eV": "The film's work function less the substrate's, on the bare faces that join.", "standard_errors": "Rough allowances for tied endings, a field in a slab, charge in r²SCAN's bands or a semimetal's gap on the k-mesh. They aren't statistical, and leave out the method's own error."}, "search": ["the learned potential PET-MAD, with D3's dispersion, relaxed 64 placings of 4 pairs of endings, and has a work of separation of 1.46 J/m² for this one", "Sb₂Te ends, before relaxing and in one cell of its face, in Te, Sb at 1.7 Å", "BaMoO₃ ends, before relaxing and in one cell of its face, in Mo, BaO₃ at 1.2 Å, Mo at 2.3 Å"], "other_endings": ["in the same DFT with Sb₂Te ending in Sb, Sb at 1.5 Å, which ranks 0.02 J/m² behind: contact potential −0.36 eV and work of separation 1.30 J/m², with a bare work function of 4.35 eV for Sb₂Te and Mo–Sb nearest across (its joined cell's furthest atom, of Sb, moved 0.37 Å)", "in the same DFT with BaMoO₃ ending in BaO₃, Mo at 1.2 Å, BaO₃ at 2.3 Å, which ranks 0.90 J/m² behind: contact potential −2.24 eV and work of separation 0.43 J/m², with a bare work function of 2.17 eV for BaMoO₃ and Ba–Te nearest across (its joined cell's furthest atom, of Ba, moved 0.29 Å)", "another pair of endings ties with the first, in this ranking or in the potential's alone, so its values could have come first"], "bonding": "shortest distance across 2.57 Å (Mo–Te, the film's atom first); contacts within 1.17 times their covalent radii and 0.7 Å of both atoms' shortest: Mo–Te 6.2 per nm² at 2.57–2.81 Å", "structure": {"cell_A": [[-2.158, 11.213, 0.0], [-8.631, -7.475, 0.0], [0.0, 0.0, 40.96]], "symbols": "Sb Sb Sb Sb Te Sb Te Sb Te Sb Sb Sb Sb Te Sb Te Sb Te Sb Sb Sb Sb Te Sb Te Sb Te Sb Sb Sb Sb Te Sb Te Sb Te Sb Sb Sb Sb Te Sb Te Sb Te Sb Sb Sb Sb Te Sb Te Sb Te Sb Sb Sb Sb Te Sb Te Sb Te Ba O O O Mo Ba O O O Mo Ba O O O Mo Ba O O O Mo Ba O O O Mo Ba O O O Mo Ba O O O Mo Ba O O O Mo Ba O O O Mo Ba O O O Mo Ba O O O Mo Ba O O O Mo Ba O O O Mo Ba O O O Mo Ba O O O Mo Ba O O O Mo Ba O O O Mo Ba O O O Mo Ba O O O Mo Ba O O O Mo", "substrate_atoms": 63, "positions_from_the_learned_potential_A": [[-6.47, -3.73, 6.65], [-6.47, -1.24, 8.16], [-4.32, -2.49, 10.47], [-6.47, -3.74, 11.98], [-6.47, -1.25, 14.53], [-4.32, -2.49, 16.22], [-6.46, -3.71, 18.21], [-6.56, -1.24, 19.99], [-4.32, -2.49, 21.62], [-8.63, 0.0, 6.65], [-8.63, 2.5, 8.16], [-6.48, 1.24, 10.47], [-8.63, 0.0, 11.98], [-8.63, 2.49, 14.53], [-6.47, 1.25, 16.22], [-8.73, 0.01, 18.25], [-8.63, 2.49, 20.27], [-6.34, 1.38, 21.92], [-4.31, 0.0, 6.65], [-4.31, 2.5, 8.16], [-2.16, 1.24, 10.47], [-4.32, 0.0, 11.98], [-4.32, 2.49, 14.53], [-2.16, 1.25, 16.22], [-4.3, -0.04, 18.21], [-4.31, 2.54, 20.07], [-1.9, 1.24, 22.01], [-6.47, 3.74, 6.65], [-6.47, 6.24, 8.16], [-4.32, 4.98, 10.47], [-6.47, 3.74, 11.98], [-6.47, 6.23, 14.53], [-4.32, 4.98, 16.22], [-6.44, 3.65, 18.25], [-6.45, 6.15, 20.0], [-4.46, 4.75, 22.01], [-10.78, 3.74, 6.65], [-8.63, -4.98, 8.16], [-8.64, 4.98, 10.47], [0.0, 0.0, 11.98], [-8.63, -4.98, 14.53], [-8.63, 4.98, 16.22], [-8.58, -7.4, 18.25], [-8.69, -5.0, 20.07], [-8.83, 5.03, 21.93], [-2.15, 3.74, 6.65], [-2.15, 6.24, 8.16], [-8.64, -2.49, 10.47], [-2.16, 3.74, 11.98], [-2.16, 6.23, 14.53], [-8.63, -2.49, 16.22], [-2.16, 3.74, 18.16], [-2.12, 6.19, 20.08], [-8.76, -2.24, 22.02], [-4.31, 7.48, 6.65], [-2.15, -1.24, 8.16], [-2.16, 8.72, 10.47], [-4.32, 7.48, 11.98], [-2.16, -1.25, 14.53], [-2.16, 8.72, 16.22], [-4.35, 7.48, 18.21], [-2.11, -1.19, 19.99], [-2.11, 8.54, 21.92], [-4.35, -2.48, 34.31], [-7.63, 1.32, 34.16], [-7.07, -1.62, 34.17], [-4.81, 0.34, 34.16], [-7.58, -3.1, 33.29], [-6.5, 0.01, 32.06], [-5.43, 7.5, 31.96], [-3.81, -0.94, 31.96], [-5.94, -2.79, 31.96], [-4.34, -2.48, 30.79], [-7.58, -3.1, 29.66], [-5.42, -1.24, 29.66], [-4.88, -4.04, 29.66], [-8.12, -0.3, 29.66], [-6.5, 0.01, 28.51], [-4.34, -2.48, 27.44], [-7.57, 1.26, 27.33], [-7.03, -1.56, 27.34], [-4.89, 0.33, 27.3], [-7.63, -3.11, 26.12], [-6.53, 0.01, 25.08], [-5.4, 7.44, 24.95], [-3.76, -0.88, 24.95], [-6.01, -2.79, 24.95], [-4.34, -2.48, 24.17], [-5.42, 3.13, 34.31], [-6.55, -4.29, 34.16], [-8.14, 3.99, 34.17], [-5.89, 5.94, 34.16], [-8.66, 2.51, 33.29], [-7.58, 5.62, 32.06], [-4.35, 1.9, 31.96], [-4.89, 4.67, 31.96], [-7.02, 2.82, 31.96], [-5.42, 3.13, 30.79], [-8.66, 2.5, 29.66], [-6.5, 4.37, 29.66], [-5.96, 1.57, 29.66], [-7.04, -5.91, 29.66], [-7.58, 5.62, 28.51], [-5.42, 3.12, 27.38], [-6.5, -4.36, 27.3], [-8.12, 4.06, 27.32], [-5.95, 5.94, 27.34], [-8.65, 2.5, 26.12], [-7.56, 5.58, 25.09], [-4.3, 1.88, 24.95], [-4.89, 4.63, 25.12], [-7.05, 2.82, 25.01], [-5.44, 3.07, 23.97], [-8.66, -6.22, 34.31], [-3.31, 5.05, 34.16], [-2.75, 2.12, 34.17], [-9.13, -3.4, 34.16], [-3.27, 0.64, 33.29], [-2.19, 3.75, 32.06], [-9.75, 3.76, 31.96], [-8.13, -4.68, 31.96], [-1.63, 0.95, 31.96], [-8.66, -6.22, 30.79], [-3.26, 0.63, 29.66], [-1.1, 2.5, 29.66], [-0.56, -0.3, 29.66], [-3.8, 3.44, 29.66], [-2.18, 3.75, 28.5], [-8.66, -6.22, 27.39], [-3.23, 4.99, 27.34], [-2.73, 2.21, 27.34], [-9.21, -3.44, 27.34], [-3.24, 0.68, 26.12], [-2.18, 3.75, 24.94], [-9.73, 3.72, 25.01], [-8.13, -4.64, 24.95], [-1.59, 0.96, 25.12], [-8.59, -6.22, 23.97], [-9.74, -0.61, 34.31], [-2.24, -0.55, 34.16], [-3.83, 7.73, 34.17], [-10.2, 2.21, 34.16], [-4.34, 6.24, 33.29], [-3.27, 9.36, 32.06], [-8.67, -1.84, 31.96], [-9.21, 0.93, 31.96], [-2.71, 6.56, 31.96], [-9.74, -0.61, 30.79], [-4.34, 6.24, 29.66], [-2.18, 8.11, 29.66], [-1.64, 5.31, 29.66], [-2.72, -2.17, 29.66], [-3.26, 9.35, 28.51], [-9.74, -0.61, 27.38], [-2.2, -0.62, 27.34], [-3.79, 7.8, 27.3], [-10.28, 2.18, 27.33], [-4.31, 6.2, 26.12], [-3.24, 9.38, 25.08], [-8.69, -1.83, 25.13], [-9.17, 0.95, 25.01], [-2.74, 6.52, 24.95], [-9.76, -0.57, 23.97]], "relaxed_positions_A": [[-6.47, -3.73, 6.65], [-6.47, -1.24, 8.16], [-4.32, -2.49, 10.47], [-6.47, -3.74, 11.98], [-6.47, -1.25, 14.53], [-4.32, -2.49, 16.22], [-6.48, -3.71, 18.22], [-6.53, -1.15, 19.96], [-4.31, -2.5, 21.61], [-8.63, 0.0, 6.65], [-8.63, 2.5, 8.16], [-6.48, 1.24, 10.47], [-8.63, 0.0, 11.98], [-8.63, 2.49, 14.53], [-6.47, 1.25, 16.22], [-8.68, 0.01, 18.21], [-8.63, 2.49, 20.17], [-6.34, 1.46, 21.89], [-4.31, 0.0, 6.65], [-4.31, 2.5, 8.16], [-2.16, 1.24, 10.47], [-4.32, 0.0, 11.98], [-4.32, 2.49, 14.53], [-2.16, 1.25, 16.22], [-4.29, -0.01, 18.21], [-4.28, 2.59, 20.15], [-1.91, 1.17, 22.01], [-6.47, 3.74, 6.65], [-6.47, 6.24, 8.16], [-4.32, 4.98, 10.47], [-6.47, 3.74, 11.98], [-6.47, 6.23, 14.53], [-4.32, 4.98, 16.22], [-6.46, 3.69, 18.19], [-6.54, 6.17, 19.97], [-4.55, 4.77, 22.06], [-10.78, 3.74, 6.65], [-8.63, -4.98, 8.16], [-8.64, 4.98, 10.47], [0.0, 0.0, 11.98], [-8.63, -4.98, 14.53], [-8.63, 4.98, 16.22], [-8.58, -7.44, 18.2], [-8.73, -4.98, 20.15], [-8.91, 4.99, 21.89], [-2.15, 3.74, 6.65], [-2.15, 6.24, 8.16], [-8.64, -2.49, 10.47], [-2.16, 3.74, 11.98], [-2.16, 6.23, 14.53], [-8.63, -2.49, 16.22], [-2.15, 3.73, 18.12], [-2.14, 6.13, 20.2], [-8.68, -2.21, 22.04], [-4.31, 7.48, 6.65], [-2.15, -1.24, 8.16], [-2.16, 8.72, 10.47], [-4.32, 7.48, 11.98], [-2.16, -1.25, 14.53], [-2.16, 8.72, 16.22], [-4.32, 7.46, 18.22], [-2.07, -1.24, 19.96], [-2.05, 8.49, 21.88], [-4.35, -2.48, 34.34], [-7.63, 1.32, 34.19], [-7.07, -1.62, 34.19], [-4.81, 0.34, 34.19], [-7.58, -3.1, 33.32], [-6.5, 0.01, 32.08], [-5.44, 7.5, 31.98], [-3.81, -0.94, 31.98], [-5.95, -2.79, 31.98], [-4.34, -2.48, 30.82], [-7.58, -3.11, 29.69], [-5.42, -1.24, 29.69], [-4.88, -4.04, 29.69], [-8.12, -0.3, 29.69], [-6.5, 0.01, 28.56], [-4.35, -2.49, 27.45], [-7.57, 1.25, 27.35], [-7.03, -1.55, 27.37], [-4.89, 0.32, 27.33], [-7.62, -3.1, 26.15], [-6.54, -0.0, 25.12], [-5.41, 7.42, 25.01], [-3.77, -0.91, 25.02], [-6.02, -2.79, 25.01], [-4.35, -2.5, 24.18], [-5.43, 3.13, 34.34], [-6.55, -4.29, 34.19], [-8.15, 3.99, 34.19], [-5.89, 5.94, 34.19], [-8.66, 2.5, 33.32], [-7.58, 5.62, 32.08], [-4.36, 1.89, 31.98], [-4.89, 4.66, 31.98], [-7.03, 2.82, 31.98], [-5.42, 3.12, 30.82], [-8.66, 2.5, 29.69], [-6.5, 4.37, 29.69], [-5.96, 1.57, 29.69], [-7.04, -5.91, 29.69], [-7.59, 5.61, 28.56], [-5.42, 3.12, 27.4], [-6.51, -4.36, 27.33], [-8.12, 4.07, 27.36], [-5.96, 5.94, 27.37], [-8.67, 2.5, 26.15], [-7.57, 5.59, 25.12], [-4.3, 1.84, 24.98], [-4.92, 4.61, 25.15], [-7.07, 2.8, 25.03], [-5.46, 3.05, 24.03], [-8.66, -6.22, 34.34], [-3.32, 5.05, 34.19], [-2.75, 2.12, 34.19], [-9.13, -3.4, 34.19], [-3.27, 0.64, 33.32], [-2.19, 3.75, 32.08], [-9.75, 3.76, 31.98], [-8.13, -4.68, 31.98], [-1.63, 0.95, 31.98], [-8.66, -6.22, 30.82], [-3.26, 0.63, 29.69], [-1.11, 2.5, 29.69], [-0.57, -0.3, 29.69], [-3.8, 3.43, 29.69], [-2.19, 3.74, 28.56], [-8.66, -6.22, 27.4], [-3.25, 4.98, 27.36], [-2.73, 2.21, 27.36], [-9.21, -3.44, 27.36], [-3.24, 0.64, 26.15], [-2.18, 3.74, 25.0], [-9.73, 3.72, 25.04], [-8.12, -4.63, 24.98], [-1.59, 0.93, 25.14], [-8.6, -6.22, 24.01], [-9.74, -0.61, 34.34], [-2.24, -0.55, 34.19], [-3.83, 7.73, 34.19], [-10.21, 2.2, 34.19], [-4.35, 6.24, 33.32], [-3.27, 9.35, 32.08], [-8.67, -1.84, 31.98], [-9.21, 0.93, 31.98], [-2.71, 6.55, 31.98], [-9.74, -0.61, 30.82], [-4.34, 6.24, 29.69], [-2.19, 8.11, 29.69], [-1.65, 5.3, 29.69], [-2.73, -2.17, 29.69], [-3.27, 9.34, 28.55], [-9.74, -0.62, 27.4], [-2.2, -0.63, 27.37], [-3.8, 7.8, 27.34], [-10.29, 2.17, 27.35], [-4.33, 6.2, 26.15], [-3.25, 9.37, 25.11], [-8.7, -1.82, 25.15], [-9.19, 0.95, 25.03], [-2.76, 6.52, 24.99], [-9.77, -0.56, 24.0]], "largest_force_eV_per_A": 0.041}, "notes_on_the_results": {"warnings": ["Sb₂Te has few states at its Fermi level, which its faces, strain or doping can therefore move, and it's calculated without spin–orbit coupling. On this k-mesh its slab shows a gap of 0.12 eV, within which that level is unsure, and the standard errors allow half of it."]}, "run_times": ["structure search with the learned potential PET-MAD and D3 (163 atoms): 476 s on 16 vCPUs (AMD EPYC).", "r²SCAN+rVV10 relaxation of a slab in our DFT code, 7 runs (63 to 163 atoms): 36 to 890 s each on 16 vCPUs (AMD EPYC).", "r²SCAN+rVV10 single point of a slab in our DFT code, 3 runs (163 atoms): 517 to 625 s each on 60 vCPUs (AMD EPYC, Intel Xeon).", "r²SCAN+rVV10 single point of a slab in our DFT code, 4 runs (63 to 100 atoms): 100 to 399 s each on 16 vCPUs (AMD EPYC)."]}